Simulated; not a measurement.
{"formula": "Ba2PdNbO6", "space_group": "Fm-3m", "property": "band gap", "method": {"name": "HSE06, without phonons or spin–orbit coupling", "program": "dft", "known_error": "In our tests HSE06 left no gap in two magnets that are measured to have one of about 1 eV or more."}, "notes": ["The calculation keeps the crystal's symmetry, so it could miss a gap that needs orbitals or charges to order, or atoms to pair.", "Spin–orbit coupling, which is left out, can open a gap in a partly filled 4d or 5d shell.", "The remaining notes are on the crystal's structure and ground state.", "Without a U, r²SCAN can turn an insulating oxide or halide with moments into a metal.", "r²SCAN can give a metal moments that are too large, or that the real one lacks, and can choose the wrong order."], "caution": "The crystal's structure or ground state is in some doubt; see the notes after the results.", "structure": {"cell": {"a": 8.189}, "sites": [["Ba", "8c", 0.25, 0.25, 0.25], ["Pd", "4a", 0, 0, 0], ["Nb", "4b", 0.5, 0.5, 0.5], ["O", "24e", 0.2576, 0, 0]], "relaxed_in": "r²SCAN", "starting_structure": "a calculated one from the Alexandria database"}, "values": {"band_gap_eV": 0.0, "sizes_of_the_largest_moments_within_atomic_spheres_μB": {"Pd": 0.65}}, "ground_state": {"method": "r²SCAN", "program": "dft", "energy_above_hull_meV_per_atom": 45, "band_gap_eV": 0.0, "magnetic_order": "antiferromagnetic"}, "notes_on_the_results": {"notes": ["The remaining notes are on the crystal's structure and ground state.", "The Pd ions lie on a symmetry axis and, by a rough count from the net moment, may have their d level partly filled, and no run started from a Jahn–Teller distortion that alternates from ion to ion. So r²SCAN could have missed a gap that needs such a distortion, or an order of the orbitals or charges."]}, "run_times": {"this_property": ["HSE06 single point with band energies (20 atoms, 64 k-points, bands at 3 k-points, spin-polarised): 68 s on 16 vCPUs (AMD EPYC).", "HSE06 single point with band energies (20 atoms, 64 k-points, bands at 3 k-points, spin-polarised): 59 s on 32 vCPUs (AMD EPYC).", "PBEsol+U single point, 5 runs (20 atoms, 8 k-points, spin-polarised): 10 to 12 s each on 4 vCPUs (AMD EPYC), summing to 54 s.", "PBEsol+U search for the lowest filling of the orbitals (20 atoms, 8 k-points, spin-polarised, light settings): 37 s on 4 vCPUs (AMD EPYC).", "PBEsol+U single point, 2 runs (20 atoms, 8 k-points, spin-polarised): 48 to 51 s each on 4 vCPUs (AMD EPYC).", "Together these used 62 vCPU-minutes."]}}